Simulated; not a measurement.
{"formula": "ScNi7", "space_group": "Fm-3m", "property": "orbital make-up of the electronic states", "method": {"name": "r²SCAN, with Löwdin's projections of the states", "program": "our DFT code", "known_error": "In our tests on 61 crystals, our DFT code and VASP agreed within 0.05 eV on a centre and 1 point on a share nine times in ten, but another choice of orbitals often changes a share by 10 to 60% of itself, and typically moves a centre by 0.1 eV, or by 0.3 for an early metal's d and 0.7 for a metal's p."}, "notes": ["Our DFT code projects the states on free atoms' orbitals, made orthogonal by Löwdin's method, and our own script averages over energy, so counts and shares are approximate.", "A shell's centre is the mean energy of the middle 80% of its filled states, over all its element's atoms, and its marks are the means around their 10% and 90% points. Its count includes its share of the bonds, so a formally empty shell has one too.", "Energies are from the Fermi level, and states are counted down to −12 eV, or −17 for Sc 3d. A shell may have gaps between its marks, so its centre is a mean and needn't be a level. Weight in a distant band can pull a mark far out, and the centre too.", "Densities of states are of both spins, and are converged to about 5%, except beside narrow peaks and in dips. Those at the Fermi level are averaged over about 0.1 eV, so beside a steep edge they take in its tail.", "The rest of the states lies in shells that aren't named, such as most elements' outer s, or in no orbital, as between the atoms. Most metals' empty p shells aren't projected on, so their neighbours' counts and shares take in part of that weight.", "The d shell of Sc is wide enough to take in part of the neighbours' states, so its weight in the filled states and at the Fermi level can be too high.", "The remaining notes are on the crystal's structure and ground state.", "r²SCAN can give a metal moments that are too large, or that the real one lacks, and can choose the wrong order."], "structure": {"cell": {"a": 7.147}, "sites": [["Sc", "4a", 0, 0, 0], ["Ni", "4b", 0.5, 0.5, 0.5], ["Ni", "24d", 0, 0.25, 0.25]], "relaxed_in": "r²SCAN", "starting_structure": "a calculated one from the Alexandria database"}, "values": {"filled_shells": {"Sc 3d": {"electrons_per_atom": 2.2, "centre_eV": -3.1, "lower_mark_eV": -4.9, "upper_mark_eV": -1.0}, "Ni 3d": {"electrons_per_atom": 8.8, "centre_eV": -2.16, "lower_mark_eV": -3.9, "upper_mark_eV": -0.8}}, "states_at_the_fermi_level_per_eV_per_atom": 1.14, "mean_states_per_eV_per_atom_in_ranges_from_the_fermi_level": {"−1.5 to 0 eV": 1.74, "−0.3 to 0 eV": 0.98, "0 to 0.3 eV": 1.13, "0 to 1.5 eV": 0.53}, "shares_at_the_fermi_level_percent": {"Ni 3d": 84, "Sc 3d": 4, "the rest": 11}, "states_at_the_fermi_level_per_eV_per_atom_of_its_element": {"Sc 3d": 0.4, "Ni 3d": 1.09}}, "ground_state": {"method": "r²SCAN", "program": "our DFT code", "energy_above_hull_meV_per_atom": 100, "magnetic_order": "ferromagnetic"}, "notes_on_the_results": {"notes": ["Within 1.5 eV of the Fermi level the density of states, per eV and atom and averaged over about 0.1 eV, is highest (2.91) at the lower end of that range. Within 1.5 eV of the Fermi level it is lowest (0.22) at +1.30 eV."]}, "run_times": {"this_property": ["Our DFT code, r²SCAN single point with density of states (8 atoms, 9×9×9 k-mesh, 16×16×16 k-mesh for the density of states, spin-polarised): 20 s on 16 vCPUs (AMD EPYC)."]}}